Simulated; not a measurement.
{"series": "H replaced by Cl, on 4H-SiC(0001), with one H on each top Si atom", "what_changes": "the coverage", "about": "These values are gathered from the members' own records, and the series may have further members that aren't given here. A pair of members is compared in the methods that have both. The methods disagree on it if two put it in opposite orders, each by more than any stated margin, and it's otherwise too close to tell if one is within that margin. Signs are counted likewise. A percentage is null where the mean size is within the margin. Agreement between methods doesn't show that they're right.", "quantities": [{"quantity": "the mean energy of H(surface) + HCl(g) → Cl(surface) + H₂(g), in eV", "methods_and_checks": ["r²SCAN+rVV10, on the lowest structures that a search on learned potentials and DFT's relaxations found. A mean or a change counts from the starting surface. RPBE, rev-vdW-DF2 and HSE06 are single points on the r²SCAN+rVV10 structures and lattice, and of those only rev-vdW-DF2 has dispersion. The cell keeps the untreated lattice, so a modified layer can be strained. Energies have no zero-point, thermal or spin–orbit terms, and none is a barrier. Against measurements, r²SCAN+rVV10 overbound atoms on metals by a mean 12% of their bonds (28% for halogens), where RPBE erred by 5%, and its shifts of levels were off by 38%. Both missed our marks. No binding energy was checked on a semiconductor."], "members": [{"member": "1.0 per nm², or 1/12 for each (1×1) cell of the unreconstructed face", "note": "The added atoms lie on the surface, and break none of its back bonds.", "r²SCAN+rVV10": -0.99, "RPBE": -0.62, "rev-vdW-DF2": -0.95, "HSE06": -0.73}, {"member": "3.1 per nm², or 1/4 for each (1×1) cell of the unreconstructed face", "note": "The added atoms lie on the surface, and break none of its back bonds.", "r²SCAN+rVV10": -0.98, "RPBE": -0.61, "rev-vdW-DF2": -0.94, "HSE06": -0.72}, {"member": "6.1 per nm², or 1/2 for each (1×1) cell of the unreconstructed face", "note": "The added atoms lie on the surface, and break none of its back bonds.", "r²SCAN+rVV10": -0.87, "RPBE": -0.46, "rev-vdW-DF2": -0.82, "HSE06": -0.59}, {"member": "9.2 per nm², or 3/4 for each (1×1) cell of the unreconstructed face", "note": "Back bonds broken in the cell, besides those of the atoms that were exchanged: 12. Added atoms that lie beneath a neighbour: 0. Atoms other than H, N, O, S and halogens that lie over 1.2 Å from the starting places that they best match: 12 Si (up to 1.8 Å). With so many moved, another matching of the atoms could give far fewer broken and new bonds. New bonds among the surface's own atoms: 12 C–Si. Its top plane has slid as a whole into another stacking, which counts as broken and new bonds.", "r²SCAN+rVV10": -0.69, "RPBE": -0.23, "rev-vdW-DF2": -0.65, "HSE06": -0.4}, {"member": "12.2 per nm², or 1 for each (1×1) cell of the unreconstructed face", "note": "Back bonds broken in the cell, besides those of the atoms that were exchanged: 12. Added atoms that lie beneath a neighbour: 0. Atoms other than H, N, O, S and halogens that lie over 1.2 Å from the starting places that they best match: 12 Si (up to 1.8 Å). With so many moved, another matching of the atoms could give far fewer broken and new bonds. New bonds among the surface's own atoms: 12 C–Si. Its top plane has slid as a whole into another stacking, which counts as broken and new bonds. A structure with no broken back bond, and no added atom beneath a neighbour, is within 0.01 eV for each added atom, which is too near to rank.", "r²SCAN+rVV10": -0.51, "RPBE": 0.0, "rev-vdW-DF2": -0.47, "HSE06": -0.21}], "agreement": {"margin": 0.03, "all methods": {"on_each_member's_sign": {"agree": 4, "disagree": 0, "too_close_to_tell": 1}, "on_each_pair's_order": {"agree": 9, "disagree": 0, "too_close_to_tell": 1}}, "RPBE against r²SCAN+rVV10": {"on_each_member's_sign": {"agree": 4, "disagree": 0, "too_close_to_tell": 1}, "on_each_pair's_order": {"agree": 9, "disagree": 0, "too_close_to_tell": 1}, "mean_difference": 0.424, "mean_absolute_difference_as_percent_of_the_mean_size": 52.5, "mean_absolute_difference_in_changes_between_members_as_percent_of_their_mean_size": 29.6}, "rev-vdW-DF2 against r²SCAN+rVV10": {"on_each_member's_sign": {"agree": 5, "disagree": 0}, "on_each_pair's_order": {"agree": 9, "disagree": 0, "too_close_to_tell": 1}, "mean_difference": 0.042, "mean_absolute_difference_as_percent_of_the_mean_size": 5.2, "mean_absolute_difference_in_changes_between_members_as_percent_of_their_mean_size": 1.6}, "HSE06 against r²SCAN+rVV10": {"on_each_member's_sign": {"agree": 5, "disagree": 0}, "on_each_pair's_order": {"agree": 9, "disagree": 0, "too_close_to_tell": 1}, "mean_difference": 0.278, "mean_absolute_difference_as_percent_of_the_mean_size": 34.4, "mean_absolute_difference_in_changes_between_members_as_percent_of_their_mean_size": 8.8}}}, {"quantity": "the rise of the vacuum level over the slab's inside, in eV", "methods_and_checks": [{"for": ["1.0 per nm², or 1/12 for each (1×1) cell of the unreconstructed face", "3.1 per nm², or 1/4 for each (1×1) cell of the unreconstructed face", "6.1 per nm², or 1/2 for each (1×1) cell of the unreconstructed face"], "about": "r²SCAN+rVV10, on the lowest structures that a search on learned potentials and DFT's relaxations found. A mean or a change counts from the starting surface. RPBE, rev-vdW-DF2 and HSE06 are single points on the r²SCAN+rVV10 structures and lattice, and of those only rev-vdW-DF2 has dispersion. The cell keeps the untreated lattice, so a modified layer can be strained. Energies have no zero-point, thermal or spin–orbit terms, and none is a barrier. Against measurements, r²SCAN+rVV10 overbound atoms on metals by a mean 12% of their bonds (28% for halogens), where RPBE erred by 5%, and its shifts of levels were off by 38%. Both missed our marks. No binding energy was checked on a semiconductor."}, {"for": ["9.2 per nm², or 3/4 for each (1×1) cell of the unreconstructed face", "12.2 per nm², or 1 for each (1×1) cell of the unreconstructed face"], "about": "r²SCAN+rVV10, on the lowest structures that a search on learned potentials and DFT's relaxations found. A mean or a change counts from the starting surface. RPBE, rev-vdW-DF2 and HSE06 are single points on the r²SCAN+rVV10 structures and lattice, and of those only rev-vdW-DF2 has dispersion. The cell keeps the untreated lattice, so a modified layer can be strained. Energies have no zero-point, thermal or spin–orbit terms, and none is a barrier. Against measurements, r²SCAN+rVV10 overbound atoms on metals by a mean 12% of their bonds (28% for halogens), where RPBE erred by 5%, and its shifts of levels were off by 38%. Both missed our marks. No binding energy was checked on a semiconductor. A rebuilt layer's shift of levels depends on the structure that its search ended in, which all the methods share. In 76 such layers a second search moved it by a mean 22% (0.24 eV) in r²SCAN+rVV10, and by up to 2 eV, with a change of sign. It moved 78 plain overlayers' shifts by a mean 4%, and seven of those by 0.05 to 0.5 eV."}], "members": [{"member": "1.0 per nm², or 1/12 for each (1×1) cell of the unreconstructed face", "r²SCAN+rVV10": 0.16, "RPBE": 0.15, "rev-vdW-DF2": 0.15, "HSE06": 0.17}, {"member": "3.1 per nm², or 1/4 for each (1×1) cell of the unreconstructed face", "r²SCAN+rVV10": 0.41, "RPBE": 0.39, "rev-vdW-DF2": 0.39, "HSE06": 0.45}, {"member": "6.1 per nm², or 1/2 for each (1×1) cell of the unreconstructed face", "r²SCAN+rVV10": 0.64, "RPBE": 0.59, "rev-vdW-DF2": 0.6, "HSE06": 0.71}, {"member": "9.2 per nm², or 3/4 for each (1×1) cell of the unreconstructed face", "r²SCAN+rVV10": 0.62, "RPBE": 0.54, "rev-vdW-DF2": 0.57, "HSE06": 0.7}, {"member": "12.2 per nm², or 1 for each (1×1) cell of the unreconstructed face", "r²SCAN+rVV10": 0.68, "RPBE": 0.58, "rev-vdW-DF2": 0.63, "HSE06": 0.76}], "agreement": {"margin": 0.03, "all methods": {"on_each_member's_sign": {"agree": 5, "disagree": 0}, "on_each_pair's_order": {"agree": 8, "disagree": 0, "too_close_to_tell": 2}}, "RPBE against r²SCAN+rVV10": {"on_each_member's_sign": {"agree": 5, "disagree": 0}, "on_each_pair's_order": {"agree": 8, "disagree": 0, "too_close_to_tell": 2}, "mean_difference": -0.052, "mean_absolute_difference_as_percent_of_the_mean_size": 10.4, "mean_absolute_difference_in_changes_between_members_as_percent_of_their_mean_size": 18.9}, "rev-vdW-DF2 against r²SCAN+rVV10": {"on_each_member's_sign": {"agree": 5, "disagree": 0}, "on_each_pair's_order": {"agree": 8, "disagree": 0, "too_close_to_tell": 2}, "mean_difference": -0.034, "mean_absolute_difference_as_percent_of_the_mean_size": 6.8, "mean_absolute_difference_in_changes_between_members_as_percent_of_their_mean_size": 8.7}, "HSE06 against r²SCAN+rVV10": {"on_each_member's_sign": {"agree": 5, "disagree": 0}, "on_each_pair's_order": {"agree": 9, "disagree": 0, "too_close_to_tell": 1}, "mean_difference": 0.056, "mean_absolute_difference_as_percent_of_the_mean_size": 11.2, "mean_absolute_difference_in_changes_between_members_as_percent_of_their_mean_size": 14.2}}}, {"quantity": "the energy to take off SiCl(g), in eV", "methods_and_checks": ["r²SCAN+rVV10. Each value is one local removal from the lowest structure that a search found, with ligands from within 5 Å. What stays behind was only relaxed, so a value is an upper bound, and can jump by several eV between members with the atom that was within reach and how well its hole heals. All the methods share those structures, so their agreement doesn't make such a jump a trend in etching. None has been checked against a measurement. RPBE, rev-vdW-DF2 and HSE06 are single points on the r²SCAN+rVV10 structures and lattice, and of those only rev-vdW-DF2 has dispersion. The cell keeps the untreated lattice, so a modified layer can be strained. Energies have no zero-point, thermal or spin–orbit terms, and none is a barrier."], "members": [{"member": "1.0 per nm², or 1/12 for each (1×1) cell of the unreconstructed face", "note": "Bonds cut: 3 C–Si, 1 Si–H and 1 Si–Cl. It had none of its 1 ligand, and took 1 from other atoms.", "r²SCAN+rVV10": 8.47, "RPBE": 7.1, "rev-vdW-DF2": 8.09, "HSE06": 8.11}, {"member": "3.1 per nm², or 1/4 for each (1×1) cell of the unreconstructed face", "note": "Bonds cut: 3 C–Si, 1 Si–H and 1 Si–Cl. It had none of its 1 ligand, and took 1 from other atoms.", "r²SCAN+rVV10": 8.42, "RPBE": 6.98, "rev-vdW-DF2": 8.03, "HSE06": 8.02}, {"member": "6.1 per nm², or 1/2 for each (1×1) cell of the unreconstructed face", "note": "Bonds cut: 3 C–Si, 1 Si–H and 1 Si–Cl. It had none of its 1 ligand, and took 1 from other atoms.", "r²SCAN+rVV10": 8.43, "RPBE": 6.76, "rev-vdW-DF2": 7.94, "HSE06": 8.04}, {"member": "9.2 per nm², or 3/4 for each (1×1) cell of the unreconstructed face", "note": "Bonds cut: 3 C–Si, 1 Si–H and 1 Si–Cl. It had none of its 1 ligand, and took 1 from other atoms.", "r²SCAN+rVV10": 7.6, "RPBE": 5.83, "rev-vdW-DF2": 7.2, "HSE06": 7.14}, {"member": "12.2 per nm², or 1 for each (1×1) cell of the unreconstructed face", "note": "Bonds cut: 3 C–Si. It had 1 of its 1 ligand already.", "r²SCAN+rVV10": 8.36, "RPBE": 6.59, "rev-vdW-DF2": 8.13, "HSE06": 8.05}], "agreement": {"margin": 0.03, "all methods": {"on_each_member's_sign": {"agree": 5, "disagree": 0}, "on_each_pair's_order": {"agree": 6, "disagree": 3, "too_close_to_tell": 1}}, "RPBE against r²SCAN+rVV10": {"on_each_member's_sign": {"agree": 5, "disagree": 0}, "on_each_pair's_order": {"agree": 9, "disagree": 0, "too_close_to_tell": 1}, "mean_difference": -1.6, "mean_absolute_difference_as_percent_of_the_mean_size": 19.4, "mean_absolute_difference_in_changes_between_members_as_percent_of_their_mean_size": 62.4}, "rev-vdW-DF2 against r²SCAN+rVV10": {"on_each_member's_sign": {"agree": 5, "disagree": 0}, "on_each_pair's_order": {"agree": 6, "disagree": 3, "too_close_to_tell": 1}, "mean_difference": -0.378, "mean_absolute_difference_as_percent_of_the_mean_size": 4.6, "mean_absolute_difference_in_changes_between_members_as_percent_of_their_mean_size": 29.8}, "HSE06 against r²SCAN+rVV10": {"on_each_member's_sign": {"agree": 5, "disagree": 0}, "on_each_pair's_order": {"agree": 7, "disagree": 0, "too_close_to_tell": 3}, "mean_difference": -0.384, "mean_absolute_difference_as_percent_of_the_mean_size": 4.7, "mean_absolute_difference_in_changes_between_members_as_percent_of_their_mean_size": 18.8}}}, {"quantity": "the energy to take off SiCl₄(g), in eV", "methods_and_checks": ["r²SCAN+rVV10. Each value is one local removal from the lowest structure that a search found, with ligands from within 5 Å. What stays behind was only relaxed, so a value is an upper bound, and can jump by several eV between members with the atom that was within reach and how well its hole heals. All the methods share those structures, so their agreement doesn't make such a jump a trend in etching. None has been checked against a measurement. RPBE, rev-vdW-DF2 and HSE06 are single points on the r²SCAN+rVV10 structures and lattice, and of those only rev-vdW-DF2 has dispersion. The cell keeps the untreated lattice, so a modified layer can be strained. Energies have no zero-point, thermal or spin–orbit terms, and none is a barrier."], "members": [{"member": "6.1 per nm², or 1/2 for each (1×1) cell of the unreconstructed face", "note": "Bonds cut: 3 C–Si, 1 Si–H and 4 Si–Cl. It had none of its 4 ligands, and took 4 from other atoms.", "r²SCAN+rVV10": 9.27, "RPBE": 6.85, "rev-vdW-DF2": 9.0, "HSE06": 8.38}, {"member": "9.2 per nm², or 3/4 for each (1×1) cell of the unreconstructed face", "note": "Bonds cut: 3 C–Si and 3 Si–Cl. It had 1 of its 4 ligands, and took 3 from other atoms.", "r²SCAN+rVV10": 7.46, "RPBE": 4.21, "rev-vdW-DF2": 6.97, "HSE06": 6.39}, {"member": "12.2 per nm², or 1 for each (1×1) cell of the unreconstructed face", "note": "Bonds cut: 3 Si–Cl and 3 C–Si. It had 1 of its 4 ligands, and took 3 from other atoms.", "r²SCAN+rVV10": 6.48, "RPBE": 2.9, "rev-vdW-DF2": 5.97, "HSE06": 5.36}], "agreement": {"margin": 0.03, "all methods": {"on_each_member's_sign": {"agree": 3, "disagree": 0}, "on_each_pair's_order": {"agree": 3, "disagree": 0}}, "RPBE against r²SCAN+rVV10": {"on_each_member's_sign": {"agree": 3, "disagree": 0}, "on_each_pair's_order": {"agree": 3, "disagree": 0}, "mean_difference": -3.08, "mean_absolute_difference_as_percent_of_the_mean_size": 39.9, "mean_absolute_difference_in_changes_between_members_as_percent_of_their_mean_size": 41.6}, "rev-vdW-DF2 against r²SCAN+rVV10": {"on_each_member's_sign": {"agree": 3, "disagree": 0}, "on_each_pair's_order": {"agree": 3, "disagree": 0}, "mean_difference": -0.423, "mean_absolute_difference_as_percent_of_the_mean_size": 5.5, "mean_absolute_difference_in_changes_between_members_as_percent_of_their_mean_size": 8.6}, "HSE06 against r²SCAN+rVV10": {"on_each_member's_sign": {"agree": 3, "disagree": 0}, "on_each_pair's_order": {"agree": 3, "disagree": 0}, "mean_difference": -1.03, "mean_absolute_difference_as_percent_of_the_mean_size": 13.3, "mean_absolute_difference_in_changes_between_members_as_percent_of_their_mean_size": 8.2}}}, {"quantity": "the energy to take off CCl₄(g), in eV", "methods_and_checks": ["r²SCAN+rVV10. Each value is one local removal from the lowest structure that a search found, with ligands from within 5 Å. What stays behind was only relaxed, so a value is an upper bound, and can jump by several eV between members with the atom that was within reach and how well its hole heals. All the methods share those structures, so their agreement doesn't make such a jump a trend in etching. None has been checked against a measurement. RPBE, rev-vdW-DF2 and HSE06 are single points on the r²SCAN+rVV10 structures and lattice, and of those only rev-vdW-DF2 has dispersion. The cell keeps the untreated lattice, so a modified layer can be strained. Energies have no zero-point, thermal or spin–orbit terms, and none is a barrier."], "members": [{"member": "6.1 per nm², or 1/2 for each (1×1) cell of the unreconstructed face", "note": "Bonds cut: 4 C–Si and 4 Si–Cl. It had none of its 4 ligands, and took 4 from other atoms.", "r²SCAN+rVV10": 15.53, "RPBE": 12.41, "rev-vdW-DF2": 14.46, "HSE06": 14.51}, {"member": "9.2 per nm², or 3/4 for each (1×1) cell of the unreconstructed face", "note": "Bonds cut: 4 C–Si and 4 Si–Cl. It had none of its 4 ligands, and took 4 from other atoms.", "r²SCAN+rVV10": 13.1, "RPBE": 9.46, "rev-vdW-DF2": 11.98, "HSE06": 11.99}, {"member": "12.2 per nm², or 1 for each (1×1) cell of the unreconstructed face", "note": "Bonds cut: 4 C–Si and 4 Si–Cl. It had none of its 4 ligands, and took 4 from other atoms.", "r²SCAN+rVV10": 11.61, "RPBE": 7.55, "rev-vdW-DF2": 10.48, "HSE06": 10.41}], "agreement": {"margin": 0.03, "all methods": {"on_each_member's_sign": {"agree": 3, "disagree": 0}, "on_each_pair's_order": {"agree": 3, "disagree": 0}}, "RPBE against r²SCAN+rVV10": {"on_each_member's_sign": {"agree": 3, "disagree": 0}, "on_each_pair's_order": {"agree": 3, "disagree": 0}, "mean_difference": -3.61, "mean_absolute_difference_as_percent_of_the_mean_size": 26.9, "mean_absolute_difference_in_changes_between_members_as_percent_of_their_mean_size": 24.0}, "rev-vdW-DF2 against r²SCAN+rVV10": {"on_each_member's_sign": {"agree": 3, "disagree": 0}, "on_each_pair's_order": {"agree": 3, "disagree": 0}, "mean_difference": -1.11, "mean_absolute_difference_as_percent_of_the_mean_size": 8.3, "mean_absolute_difference_in_changes_between_members_as_percent_of_their_mean_size": 1.5}, "HSE06 against r²SCAN+rVV10": {"on_each_member's_sign": {"agree": 3, "disagree": 0}, "on_each_pair's_order": {"agree": 3, "disagree": 0}, "mean_difference": -1.11, "mean_absolute_difference_as_percent_of_the_mean_size": 8.3, "mean_absolute_difference_in_changes_between_members_as_percent_of_their_mean_size": 4.6}}}]}